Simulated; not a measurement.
{"formula": "C12H12ClNO5", "space_group": "P2_1", "property": "Bader charges", "method": {"name": "r²SCAN+rVV10, with Bader's analysis of the density", "program": "our DFT code", "known_error": "In our tests on over 100 crystals, our DFT code's and VASP's mean charges of an element differed by 0.01 e in the median, and by about 0.3 e at most, in perchlorates, where our DFT code's match a calculation with all the electrons."}, "notes": ["Sites are numbered by element in the order of the structure's list, and are given only where an element's atoms differ by 0.05 e or more.", "A Bader charge is not an oxidation state: in a salt it's usually smaller, and in an alloy it also counts how the atoms share the space.", "Our own script averages the atoms' charges, and gives any maximum of the density on a bond between two like atoms of a non-metal or metalloid to those atoms.", "The remaining notes are on the crystal's structure and ground state.", "In a crystal of molecules, the gap in r²SCAN+rVV10 was typically 35 to 45% narrower than by G₀W₀ in our tests."], "structure": {"cell": {"a": 8.525, "b": 5.688, "c": 12.7, "beta": 104.7}, "sites": [["C", "2a", 0.0499, 0, 0.3222], ["C", "2a", 0.074, 0.2627, 0.1641], ["C", "2a", 0.1084, 0.0504, 0.2205], ["C", "2a", 0.1089, 0.2022, 0.4053], ["C", "2a", 0.1356, 0.4818, 0.7016], ["C", "2a", 0.1317, 0.3051, 0.0729], ["C", "2a", 0.2032, 0.8826, 0.1856], ["C", "2a", 0.2247, 0.1342, 0.0391], ["C", "2a", 0.2609, 0.9229, 0.0943], ["C", "2a", 0.3606, 0.361, 0.5149], ["C", "2a", 0.3892, 0.662, 0.7814], ["C", "2a", 0.4462, 0.8466, 0.7144], ["H", "2a", 0.0017, 0.3958, 0.1909], ["H", "2a", 0.0343, 0.7028, 0.3932], ["H", "2a", 0.1045, 0.4686, 0.0283], ["H", "2a", 0.2331, 0.7209, 0.231], ["H", "2a", 0.2935, 0.5243, 0.5168], ["H", "2a", 0.3346, 0.7925, 0.0669], ["H", "2a", 0.3369, 0.0426, 0.4382], ["H", "2a", 0.4036, 0.8095, 0.6276], ["H", "2a", 0.4032, 1.021, 0.7289], ["H", "2a", 0.4293, 0.4868, 0.7658], ["H", "2a", 0.4277, 0.7002, 0.8683], ["H", "2a", 0.4213, 0.3466, 0.2642], ["O", "2a", 0.0213, 0.3542, 0.4259], ["O", "2a", 0.1177, 0.7888, 0.369], ["O", "2a", 0.197, 0.3124, 0.6702], ["O", "2a", 0.2122, 0.6616, 0.7566], ["O", "2a", 0.4967, 0.8327, 0.439], ["N", "2a", 0.2728, 0.188, 0.4515], ["Cl", "2a", 0.297, 0.1861, 0.925]], "relaxed_in": "r²SCAN+rVV10", "starting_structure": "a measured one from the Crystallography Open Database"}, "values": {"mean_charges_e": {"C": 0.48, "H": 0.16, "O": -1.19, "N": -1.35, "Cl": -0.25}, "charges_of_unlike_sites_e": {"C1": 0.58, "C2": -0.03, "C3": -0.05, "C4": 1.55, "C5": 1.71, "C6": 0.0, "C7": -0.01, "C8": 0.02, "C9": 0.01, "C10": 1.53, "C11": 0.41, "C12": -0.01, "H1": 0.1, "H2": 0.63, "H3": 0.08, "H4": 0.11, "H5": 0.12, "H6": 0.07, "H7": 0.53, "H8": 0.03, "H9": 0.05, "H10": 0.07, "H11": 0.05, "H12": 0.02, "O1": -1.21, "O2": -1.16, "O3": -1.22, "O4": -1.15, "O5": -1.22}, "mean_basin_volumes_Å3": {"C": 8.6, "H": 5.7, "O": 15.9, "N": 13.8, "Cl": 30.9}}, "ground_state": {"method": "r²SCAN+rVV10", "program": "our DFT code", "energy_above_hull_meV_per_atom": 249, "magnetic_order": "none"}, "notes_on_the_results": {"notes": ["The remaining notes are on the crystal's structure and ground state.", "Its volume ends 9% smaller than in the measured structure from which it began. The calculation leaves out thermal and zero-point expansion."]}, "run_times": {"this_property": ["Our DFT code, r²SCAN+rVV10 single point with Bader charges (62 atoms, 72 k-points): 27 s on 16 vCPUs (AMD EPYC)."]}}